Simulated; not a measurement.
{"material": "Hf0.5Zr0.5O2 with Zn on 6.25% of the cation sites and compensating vacancies on 3.12% of the O sites, stress-free", "series": ["Hf0.5Zr0.5O2 with 2 X on cation sites and 2 anion vacancies, in a cell of 32 formula units, stress-free: the element X changes", "Hf0.5Zr0.5O2 with n Zn on cation sites and n anion vacancies, in a cell of 32 formula units, stress-free: the number n changes", "Fluorite oxides with 2 Zn on cation sites and 2 anion vacancies, in a cell of 32 formula units, stress-free: the host changes"], "method": "Plane-wave PAW DFT in our DFT code, with static nuclei, in a neutral periodic cell of 32 formula units, Hf15Zr15Zn2O62. Structures were searched with the learned potential PET-MAD, which also proposed the steps, and relaxed on r²SCAN+rVV10's forces at the k-point (¼, ¼, ¼). Values in r²SCAN, PBEsol and LDA are each relaxed again in that functional, on its own lattice, and HSE06's are single points on the r²SCAN+rVV10 structures. Energies, gaps and charges are taken on four k-points that include Γ, after a search for lower electronic states, which also tries spin in the main method, and in the others if the gap is narrow. A gap is between the last filled and the first empty level there, a defect's included. The smooth cutoff is centred at 570 eV, or 510 eV in HSE06. The cell's edges are free and its angles held, but for the monoclinic phase's own. The polar phase's long axis is a, its polar and spacer layers alternate along b, and its polar axis is c. Space groups are those of the pure oxides. Each phase was tested for a plateau by relaxing its atoms further, towards 0.001 eV/Å, and then its cell if they moved, and any fall of over 0.5 meV per formula unit was kept. The cations are in one fixed quasi-random arrangement. Coordinations are Hoppe's effective ones, with their weighted bond lengths. PET-MAD tried each compensating vacancy or guest anion on each site in turn, separately in each stress-free phase. With several such vacancies that reaches only a few of their arrangements, so a phase's lowest one may lie several to tens of meV per formula unit under the one that is given. The search for the tetragonal phase leans against forms in which Hf and Zr lose their eighth bond, and of two searches for a sevenfold phase, one that keeps it whole is preferred to one that half collapses. Two cells' levels are lined up by the mean electrostatic potential at their O atoms. There is no vibrational, surface or interface energy.", "known_errors": ["The checks against measurements give mean differences, for r²SCAN+rVV10 unless another method is named. Our marks were set beforehand. A value's is in brackets, and changes between compositions or stresses have to be within 50% of their size, with 80% going the right way.", "The polar phase's lattice constants, against measured ones of HfO2 with Ce, Y or Zr and of ZrO2: 0.6% off on 16 values (mark 1%). This met our marks.", "The HSE06 gap, against a film of Hf0.5Zr0.5O2: 6% too high on 1 value (mark 10%). This met our marks.", "The tetragonal phase's energy over the monoclinic's at 0 K, against the heats of that change in hot HfO2 and ZrO2: 28% too high on 2 values (mark 30%); the change is 98% off. This missed our marks.", "Whether the dopants with which one lab found a high remanent polarisation (Y, La, Sr, Ba, Nd, Sm and Er) favour polar over monoclinic HfO2, at 6.25%, more than those with a low one (Al, Ga, In, Mg, Co and Ni): 42 of 42 pairs go the right way. This met our marks. The order within either group wasn't tested.", "Which way HfO2's phases move with more Y, Sr, Ba, Mg or Ce, against experiment: 5 of 6 go the right way. This met our marks. The wrong one is Mg's.", "Other dopants weren't checked, nor the effects of vacancies or strain.", "VASP's r²SCAN+rVV10 differs by 6% on 23 energies (of 36 meV per formula unit on average).", "In undoped crystals, on 33 energies (of 47 meV per formula unit on average), the differences from the RPA are 6% for r²SCAN+rVV10, 33% for r²SCAN, 13% for PBEsol, 35% for LDA and 50% for HSE06.", "A doped cell's stress-free phases are searched twice, the second time harder. So a lower form may remain.", "Another quasi-random arrangement of the dopants changed 84 energies between phases by 24% on average, and 28 meV per formula unit at most."], "energy_over_the_polar_phase_meV_per_formula_unit": {"monoclinic (P2₁/c)": {"r²SCAN+rVV10": -35.1, "r²SCAN": -50.8, "PBEsol": -51.5, "LDA": -39.2, "HSE06": -62.6, "methods_agree_on_the_sign": "yes"}, "antipolar orthorhombic (Pbca)": {"r²SCAN+rVV10": -10.3, "r²SCAN": -6.7, "PBEsol": -8.0, "LDA": -9.4, "HSE06": -3.1, "methods_agree_on_the_sign": "yes"}, "tetragonal (P4₂/nmc)": {"r²SCAN+rVV10": 5.7, "r²SCAN": 9.7, "PBEsol": 3.8, "LDA": -8.0, "HSE06": 7.6, "methods_agree_on_the_sign": "no"}}, "lowest_of_these": {"r²SCAN+rVV10": "monoclinic", "r²SCAN": "monoclinic", "PBEsol": "monoclinic", "LDA": "monoclinic", "HSE06": "monoclinic"}, "r²SCAN+rVV10_over_the_polar_phase_in_two_other_quasi_random_arrangements_searched_once_meV_per_formula_unit": [{"monoclinic": -27.2, "antipolar": -21.0, "tetragonal": 22.7}, {"monoclinic": -34.6, "antipolar": -2.1, "tetragonal": 0.6}], "changes": {"from": "Hf0.5Zr0.5O2, stress-free", "the monoclinic (P2₁/c) phase's energy over the polar phase's, in meV per formula unit": {"r²SCAN+rVV10": 3.8, "r²SCAN": 4.9, "PBEsol": 4.9, "LDA": 5.0, "HSE06": 3.0, "methods_agree_on_the_sign": "yes"}, "the antipolar orthorhombic (Pbca) phase's energy over the polar phase's, in meV per formula unit": {"r²SCAN+rVV10": 6.5, "r²SCAN": 6.3, "PBEsol": 6.0, "LDA": 6.5, "HSE06": 7.4, "methods_agree_on_the_sign": "yes"}, "the tetragonal (P4₂/nmc) phase's energy over the polar phase's, in meV per formula unit": {"r²SCAN+rVV10": -48.2, "r²SCAN": -46.7, "PBEsol": -46.7, "LDA": -47.2, "HSE06": -46.6, "methods_agree_on_the_sign": "yes"}, "the polar phase's gap, in eV": {"r²SCAN+rVV10": -0.55, "r²SCAN": -0.49, "PBEsol": -0.43, "LDA": -0.46, "HSE06": -0.51, "methods_agree_on_the_sign": "yes"}, "the polar phase's last filled and first empty levels, in eV": {"HSE06": [0.11, -0.4]}}, "phases": {"polar orthorhombic (Pca2₁)": {"search": "PET-MAD relaxed 171 starts, of which 169 kept this phase, and r²SCAN+rVV10 refined 12.", "r²SCAN+rVV10": {"a_b_c_A": [5.225, 5.044, 5.079], "volume_per_cation_site_A3": 33.47, "by_element": {"Zn": {"coordination": 4.8, "bond_A": 2.065, "bader_charge_e": 1.37}, "Hf": {"coordination": 6.6, "bond_A": 2.123, "bader_charge_e": 2.72}, "Zr": {"coordination": 6.6, "bond_A": 2.141, "bader_charge_e": 2.69}, "O": {"coordination": 3.4, "bond_A": 2.128, "bader_charge_e": -1.35}}, "mean_anion_shifts_from_fluorite_A": {"tetragonal_along_a": 0.318, "polar_along_c": 0.243, "antipolar_along_c": 0.253}, "rms_shift_from_the_pure_phase_A": 0.15}, "r²SCAN": {"a_b_c_A": [5.242, 5.055, 5.094]}, "PBEsol": {"a_b_c_A": [5.219, 5.038, 5.073]}, "LDA": {"a_b_c_A": [5.171, 5.0, 5.032]}, "gap_eV": {"r²SCAN+rVV10": 4.03, "r²SCAN": 4.09, "PBEsol": 3.6, "LDA": 3.59, "HSE06": 5.21}, "lowest_sites_found": [{"what": "anion vacancy", "bonded_sites": ["Hf", "Zn", "Zr"], "nearest_dopant_A": 2.2, "nearest_vacancy_A": 3.0}, {"what": "anion vacancy", "bonded_sites": ["Hf", "Zn", "Zr"], "nearest_dopant_A": 2.0, "nearest_vacancy_A": 3.0}]}, "monoclinic (P2₁/c)": {"search": "PET-MAD relaxed 171 starts, of which 171 kept this phase, and r²SCAN+rVV10 refined 13.", "r²SCAN+rVV10": {"a_b_c_A": [5.279, 5.12, 5.185], "angles_deg": [90.0, 90.0, 99.4], "volume_per_cation_site_A3": 34.57, "by_element": {"Zn": {"coordination": 5.1, "bond_A": 2.073, "bader_charge_e": 1.38}, "Hf": {"coordination": 6.6, "bond_A": 2.124, "bader_charge_e": 2.72}, "Zr": {"coordination": 6.5, "bond_A": 2.13, "bader_charge_e": 2.67}, "O": {"coordination": 3.4, "bond_A": 2.125, "bader_charge_e": -1.35}}}, "r²SCAN": {"a_b_c_A": [5.309, 5.142, 5.186], "angles_deg": [90.0, 90.0, 99.6]}, "PBEsol": {"a_b_c_A": [5.284, 5.121, 5.175], "angles_deg": [90.0, 90.0, 99.7]}, "LDA": {"a_b_c_A": [5.229, 5.076, 5.141], "angles_deg": [90.0, 90.0, 99.7]}, "gap_eV": {"r²SCAN+rVV10": 3.88, "r²SCAN": 3.96, "PBEsol": 3.51, "LDA": 3.43, "HSE06": 5.08}, "last_filled_and_first_empty_levels'_shifts_from_the_polar_phase_eV": {"HSE06": [-0.01, -0.14]}, "lowest_sites_found": [{"what": "anion vacancy", "bonded_sites": ["Hf", "Zn", "Zr"], "nearest_dopant_A": 2.1, "nearest_vacancy_A": 2.8}, {"what": "anion vacancy", "bonded_sites": ["Hf", "Zn", "Zr"], "nearest_dopant_A": 2.0, "nearest_vacancy_A": 2.8}]}, "antipolar orthorhombic (Pbca)": {"search": "PET-MAD relaxed 171 starts, of which 171 kept this phase, and r²SCAN+rVV10 refined 14.", "r²SCAN+rVV10": {"a_b_c_A": [5.224, 5.004, 5.084], "volume_per_cation_site_A3": 33.23, "by_element": {"Zn": {"coordination": 5.1, "bond_A": 2.103, "bader_charge_e": 1.36}, "Hf": {"coordination": 6.6, "bond_A": 2.121, "bader_charge_e": 2.72}, "Zr": {"coordination": 6.7, "bond_A": 2.146, "bader_charge_e": 2.69}, "O": {"coordination": 3.4, "bond_A": 2.131, "bader_charge_e": -1.35}}}, "r²SCAN": {"a_b_c_A": [5.234, 5.019, 5.098]}, "PBEsol": {"a_b_c_A": [5.218, 4.999, 5.078]}, "LDA": {"a_b_c_A": [5.177, 4.959, 5.035]}, "gap_eV": {"r²SCAN+rVV10": 4.09, "r²SCAN": 4.16, "PBEsol": 3.67, "LDA": 3.63, "HSE06": 5.28}, "last_filled_and_first_empty_levels'_shifts_from_the_polar_phase_eV": {"HSE06": [-0.14, -0.07]}, "lowest_sites_found": [{"what": "anion vacancy", "bonded_sites": ["Hf", "Zn", "Zr"], "nearest_dopant_A": 2.0, "nearest_vacancy_A": 6.5}, {"what": "anion vacancy", "bonded_sites": ["Hf", "Hf", "Zn"], "nearest_dopant_A": 2.0, "nearest_vacancy_A": 6.5}]}, "tetragonal (P4₂/nmc)": {"search": "PET-MAD relaxed 171 starts, of which 170 kept this phase, and r²SCAN+rVV10 refined 16.", "r²SCAN+rVV10": {"a_b_c_A": [5.158, 5.071, 5.064], "volume_per_cation_site_A3": 33.11, "by_element": {"Zn": {"coordination": 4.3, "bond_A": 2.025, "bader_charge_e": 1.38}, "Hf": {"coordination": 6.5, "bond_A": 2.128, "bader_charge_e": 2.73}, "Zr": {"coordination": 6.8, "bond_A": 2.155, "bader_charge_e": 2.69}, "O": {"coordination": 3.4, "bond_A": 2.138, "bader_charge_e": -1.36}}, "rms_shift_from_the_pure_phase_A": 0.22, "share_of_Hf_and_Zr_with_eight_bonds_of_those_that_vacancies_allow": 0.84}, "r²SCAN": {"a_b_c_A": [5.18, 5.083, 5.076]}, "PBEsol": {"a_b_c_A": [5.149, 5.066, 5.059]}, "LDA": {"a_b_c_A": [5.091, 5.025, 5.018]}, "gap_eV": {"r²SCAN+rVV10": 4.46, "r²SCAN": 4.52, "PBEsol": 4.0, "LDA": 3.94, "HSE06": 5.66}, "last_filled_and_first_empty_levels'_shifts_from_the_polar_phase_eV": {"HSE06": [-0.09, 0.35]}, "lowest_sites_found": [{"what": "anion vacancy", "bonded_sites": ["Hf", "Zn", "Zr", "Zr"], "nearest_dopant_A": 2.1, "nearest_vacancy_A": 5.7}, {"what": "anion vacancy", "bonded_sites": ["Hf", "Hf", "Zn", "Zr"], "nearest_dopant_A": 2.1, "nearest_vacancy_A": 5.7}]}, "non-polar orthorhombic (Pbcn)": {"search": "PET-MAD relaxed 371 starts, of which 159 kept this phase, and r²SCAN+rVV10 refined 18.", "not_found": "In r²SCAN+rVV10 it relaxed to a structure nearer to the polar phase. It ended 0.13 Å rms from the pure polar phase, with 0 atoms over 0.7 Å from its sites, and 8% of the way to another variant of it. That end lies at +6.5 meV per formula unit from the polar phase."}}, "r²SCAN+rVV10_structure_of_the_polar_phase": {"cell_A": [[10.45, 0.0, 0.0], [0.0, 10.088, 0.0], [0.0, 0.0, 10.159]], "fractional_positions": {"Zn": "0.0220 0.0365 0.9905; 0.2395 0.4843 0.2733", "Hf": "0.0163 0.0100 0.4937; 0.9841 0.2420 0.7487; 0.0169 0.5026 0.5007; 0.9744 0.7213 0.2592; 0.2684 0.2423 0.5057; 0.2627 0.7370 0.4882; 0.4859 0.2462 0.2519; 0.4843 0.2418 0.7508; 0.5076 0.5114 0.9986; 0.5146 0.5100 0.4997; 0.4765 0.7367 0.2466; 0.7372 0.0128 0.7460; 0.7692 0.2421 0.9976; 0.7675 0.2403 0.4964; 0.7484 0.7405 0.0134", "Zr": "0.9903 0.2425 0.2448; 0.0193 0.5136 0.0050; 0.9934 0.7392 0.7370; 0.2515 0.0173 0.2557; 0.2301 0.0092 0.7542; 0.2661 0.2467 0.0044; 0.2341 0.5069 0.7474; 0.2573 0.7436 0.9975; 0.5180 0.0090 0.9966; 0.5184 0.0088 0.4988; 0.4790 0.7432 0.7457; 0.7415 0.0099 0.2415; 0.7293 0.5002 0.2513; 0.7346 0.5081 0.7557; 0.7617 0.7442 0.5036", "O": "0.1393 0.1243 0.1296; 0.1219 0.1464 0.3770; 0.1328 0.1416 0.6242; 0.1225 0.1630 0.8717; 0.0690 0.4129 0.1763; 0.1831 0.4077 0.4515; 0.0636 0.4121 0.6838; 0.1865 0.4176 0.9349; 0.1027 0.6871 0.1130; 0.1132 0.6371 0.3747; 0.1338 0.6452 0.6199; 0.1150 0.6409 0.8678; 0.1694 0.8996 0.4031; 0.0677 0.9084 0.6644; 0.1464 0.9027 0.9189; 0.3966 0.1057 0.1281; 0.3720 0.1098 0.3796; 0.3861 0.1057 0.6278; 0.3657 0.1067 0.8786; 0.3168 0.3309 0.1860; 0.4355 0.3397 0.4342; 0.3168 0.3367 0.6847; 0.4339 0.3410 0.9289; 0.3808 0.6166 0.1149; 0.3671 0.6048 0.3708; 0.3811 0.6074 0.6194; 0.3637 0.6085 0.8697; 0.3126 0.8493 0.1690; 0.4242 0.8477 0.4170; 0.3138 0.8440 0.6677; 0.4216 0.8505 0.9175; 0.6393 0.1433 0.1229; 0.6213 0.1432 0.3724; 0.6344 0.1469 0.6234; 0.6176 0.1448 0.8736; 0.5627 0.4106 0.1774; 0.6803 0.4079 0.4310; 0.5658 0.4130 0.6842; 0.6837 0.4155 0.9340; 0.6268 0.6402 0.1295; 0.6128 0.6461 0.3763; 0.6338 0.6430 0.6284; 0.6092 0.6478 0.8796; 0.5807 0.8956 0.1657; 0.6825 0.9079 0.4217; 0.5718 0.9077 0.6737; 0.6947 0.9094 0.9237; 0.8914 0.1091 0.1165; 0.8708 0.1041 0.3697; 0.8840 0.1072 0.6189; 0.8652 0.1124 0.8672; 0.8154 0.3347 0.1802; 0.9323 0.3390 0.4259; 0.8146 0.3426 0.6750; 0.9274 0.3548 0.9214; 0.8694 0.5969 0.1309; 0.8627 0.6024 0.3800; 0.8854 0.6050 0.6284; 0.8678 0.6484 0.8834; 0.8462 0.8499 0.1595; 0.9275 0.8420 0.4224; 0.8233 0.8451 0.6801"}}, "run_times": ["one phase's search with PET-MAD, and its r²SCAN+rVV10 relaxations in our DFT code, 20 runs (94 atoms): 588 to 8,849 s each on 8 vCPUs (AMD EPYC, Intel Xeon).", "tighter r²SCAN+rVV10 relaxations of the phases in our DFT code, 12 runs (94 atoms): 48 to 172 s each on 8 vCPUs (AMD EPYC, Intel Xeon).", "r²SCAN+rVV10 single points in our DFT code, with a search for lower electronic states and Bader charges (94 atoms): 935 s on 16 vCPUs (Intel Xeon).", "the phases, bands and saddle relaxed again in r²SCAN, in our DFT code, with steps from PET-MAD (94 atoms): 3,147 s on 8 vCPUs (Intel Xeon).", "tighter r²SCAN relaxations of the phases in our DFT code (94 atoms): 730 s on 8 vCPUs (Intel Xeon).", "r²SCAN single points in our DFT code, with a search for lower electronic states (94 atoms): 596 s on 8 vCPUs (AMD EPYC).", "the phases, bands and saddle relaxed again in PBEsol, in our DFT code, with steps from PET-MAD (94 atoms): 1,933 s on 8 vCPUs (AMD EPYC).", "tighter PBEsol relaxations of the phases in our DFT code (94 atoms): 536 s on 8 vCPUs (Intel Xeon).", "PBEsol single points in our DFT code, with a search for lower electronic states (94 atoms): 169 s on 16 vCPUs (Intel Xeon).", "the phases, bands and saddle relaxed again in LDA, in our DFT code, with steps from PET-MAD (94 atoms): 2,463 s on 8 vCPUs (Intel Xeon).", "tighter LDA relaxations of the phases in our DFT code (94 atoms): 494 s on 8 vCPUs (Intel Xeon).", "LDA single points in our DFT code, with a search for lower electronic states (94 atoms): 409 s on 8 vCPUs (AMD EPYC).", "HSE06 single points in our DFT code, with a search for lower electronic states (94 atoms): 2,832 s on 16 vCPUs (Intel Xeon).", "r²SCAN+rVV10 single points in our DFT code, with a search for lower electronic states, 2 runs (94 atoms): 138 to 354 s each on 16 vCPUs (Intel Xeon)."]}